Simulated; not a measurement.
{"formula": "AgIn3", "space_group": "P4/mmm", "property": "plasma frequency and Fermi velocity", "method": {"name": "r²SCAN", "program": "The DFT code and BoltzTraP2 26.3.1", "known_error": "In our tests on 28 metals, its plasma frequencies missed the measured ones by 13% in the median and were mostly too high, most of all in the magnets Fe and FeSn, at 1.7 and 2.6 times the measured."}, "notes": ["BoltzTraP2 interpolated the bands from 1320 irreducible k-points. The sums over the Fermi surface are at 300 K, without spin–orbit coupling. The plasma frequency is Drude's, unscreened. All electrons are taken to have one mean free path λ, which isn't calculated. Correlations that make electrons heavier are left out."], "structure": {"cell": {"a": 3.248, "c": 8.806}, "sites": [["Ag", "1a", 0, 0, 0], ["In", "1b", 0, 0, 0.5], ["In", "2h", 0.5, 0.5, 0.2204]], "relaxed_in": "r²SCAN", "starting_structure": "a calculated one from the Alexandria database"}, "values": {"plasma_frequency_eV": 8.48, "rms_fermi_velocity_1e5_m_per_s": 13.1, "resistivity_times_mean_free_path_1e-16_ohm_m2": 9.52, "lowest_plasma_frequency_eV": 7.14, "highest_plasma_frequency_eV": 9.08, "resistivity_times_mean_free_path_along_best_axis_1e-16_ohm_m2": 8.51, "resistivity_times_mean_free_path_along_worst_axis_1e-16_ohm_m2": 12.5}, "ground_state": {"method": "r²SCAN", "program": "dft", "energy_above_hull_meV_per_atom": 53, "magnetic_order": "none"}, "notes_on_the_results": {"notes": ["The plasma frequency is 9.08 eV in the ab plane and 7.14 along c, with a root mean square of 8.48. On their own k-mesh, these sums have 0.37 states per eV and atom at the Fermi level.", "The resistivity times λ is 8.51 × 10⁻¹⁶ Ω m² in the ab plane and 12.5 along c, with a harmonic mean of 9.52.", "The remaining notes are on the crystal's structure and ground state.", "Another structure of this formula, one built by analogy with a form of Ag₃In₈Ga, in space group Pm-3m, lies 46 meV per atom below the crystal."]}, "run_times": {"this_property": ["r²SCAN single point with band energies, 6 runs (4 atoms, 432 k-points): from 11 s (bands at 90 k-points) to 20 s (bands at 320 k-points) on 4 vCPUs (Intel Xeon), summing to 1.8 min.", "r²SCAN single point with band energies (4 atoms, 432 k-points, bands at 1,320 k-points): 6 s on 16 vCPUs (AMD EPYC).", "BoltzTraP2, band interpolation and Boltzmann transport, 4 runs (4 atoms, 4 bands): from 8 s (90 irreducible k-points) to 18 s (1,320 irreducible k-points) on 4 vCPUs (AMD EPYC), summing to 42 s.", "Together these used 11 vCPU-minutes."]}}